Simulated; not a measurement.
{"formula": "CuInSe2", "space_group": "I-42d", "property": "the elastic constants, and the bulk, shear and Young's moduli, in HSE06+D3", "method": {"name": "small strains in HSE06, starting from the crystal as relaxed in HSE06+D3", "program": "dft", "run_in": "HSE06+D3", "as_run": ["The DFT code strained the relaxed crystal in HSE06+D3. Its stresses aren't corrected for its coarse k-mesh, since r²SCAN may not hold this insulator's state."], "in_general": "The crystal is relaxed in HSE06, with D3 dispersion if its ground state is in HSE06+D3 or has layers, chains or molecules, and strained slightly along each independent direction, in its magnetic order. Each cell's atoms are relaxed on a coarse k-mesh, and r²SCAN's change of stress on a fine one corrects for that, except in magnetic, correlated or nearly gapless insulators. The moduli are Hill's means at 0 K. The DFT code relaxes the crystal and each strained cell's atoms, and gives the stresses. Our own scripts combine them and fit the constants."}, "notes": ["The DFT code strained the relaxed crystal in HSE06+D3. Its stresses aren't corrected for its coarse k-mesh, since r²SCAN may not hold this insulator's state."], "values": {"bulk_modulus_in_HSE06+D3_in_GPa": 66, "shear_modulus_in_HSE06+D3_in_GPa": 23, "Young's_modulus_in_HSE06+D3_in_GPa": 63}, "structure": {"cell": {"a": 5.735, "c": 11.556}, "sites": [["Cu", "4a", 0, 0, 0], ["In", "4b", 0, 0, 0.5], ["Se", "8d", 0.2243, 0.25, 0.125]], "relaxed_in": "HSE06+D3", "starting_structure": "a measured one from the Crystallography Open Database"}, "notes_on_the_results": {"notes": ["Elastic constants in GPa (atoms relaxed under strains of about 1%, x along a and y in the plane of a and b): C₁₁ = 83.2, C₁₂ = 56.5, C₁₃ = 57.4, C₃₃ = 85.9, C₄₄ = 33.8, C₆₆ = 33.2.", "A polycrystal, by Hill's mean: bulk modulus 66.1 GPa, shear modulus 23.3 GPa, Young's modulus 62.6 GPa, Poisson's ratio 0.34."]}, "run_times": {"this_calculation": ["HSE06+D3 relaxation in a fixed cell for the elastic constants, 5 runs (8 atoms, 75 k-points): from 1.9 min (3 steps) to 10 min (7 steps) on 16 vCPUs, summing to 35 min."]}}